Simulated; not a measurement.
{"formula": "Dy2Mn12P7", "space_group": "P-6", "property": "altermagnetism and spin splitting", "method": {"name": "r²SCAN", "program": "our DFT code", "known_error": "Its classing of a given order agreed with a second analysis for all 137 antiferromagnets in our tests, so it is as sure as the calculated order and structure."}, "notes": ["The class leaves out the moments of the 4f electrons that are held in the core, and so holds only while those have no order of their own.", "The remaining notes are on the crystal's structure and ground state.", "Dy is calculated as trivalent, with its 4f electrons held in the core, so their moment and levels are left out. Its PAW file is pslibrary's, regenerated with an added f projector that was set by agreement with VASP.", "r²SCAN can give a metal moments that are too large, or that the real one lacks, and can choose the wrong order.", "r²SCAN's large moments on Mn made several metals' volumes over 5% too large in our tests."], "caution": "The crystal's structure or ground state is in some doubt; see the notes after the results.", "structure": {"cell": {"a": 9.639, "c": 3.673}, "sites": [["Dy", "1a", 0, 0, 0], ["Dy", "1d", "1/3", "2/3", 0.5], ["Mn", "3j", 0.0986, 0.3821, 0], ["Mn", "3j", 0.3917, 0.2178, 0], ["Mn", "3k", 0.0511, 0.7645, 0.5], ["Mn", "3k", 0.5356, 0.1046, 0.5], ["P", "1e", "2/3", "1/3", 0], ["P", "3j", 0.0833, 0.6209, 0], ["P", "3k", 0.2485, 0.0445, 0.5]], "relaxed_in": "r²SCAN", "starting_structure": "a calculated one from the Materials Project"}, "values": {"is_altermagnet_without_4f_moments": false, "largest_spin_moment_within_a_sphere_without_4f_moments_μB": 3.73}, "ground_state": {"method": "r²SCAN", "program": "our DFT code", "energy_above_hull_meV_per_atom": 0, "magnetic_order_without_4f_moments": "antiferromagnetic"}, "notes_on_the_results": {"notes": ["In the calculated order, spins are parallel out to 2.66 Å, and opposed in 1/3 of the Mn1–Mn3 pairs at 2.68 Å and in all of the Mn1–Mn2 pairs at 2.68 Å. An element's sites are numbered as they come in the structure. The real crystal's pattern can be another.", "It isn't an altermagnet, since a translation takes one spin's atoms to the other's, which makes the two spins' bands the same at every k-point. None of the orders that were searched is one.", "The remaining notes are on the crystal's structure and ground state.", "A non-collinear magnetic order, of which none was calculated, is likely to be lower.", "In its magnetic order, a distortion strains the crystal by up to 0.3% and shifts atoms by up to 0.04 Å, which is averaged out in the structure that is given."]}}